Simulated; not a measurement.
{"formula": "ZnSn", "space_group": "P6_3/mmc", "property": "plasma frequency and Fermi velocity", "method": {"name": "r²SCAN", "program": "The DFT code and BoltzTraP2 26.3.1", "known_error": "In our tests on 28 metals, its plasma frequencies missed the measured ones by 13% in the median and were mostly too high, most of all in the magnets Fe and FeSn, at 1.7 and 2.6 times the measured."}, "notes": ["BoltzTraP2 interpolated the bands from 2898 irreducible k-points. The sums over the Fermi surface are at 300 K, without spin–orbit coupling. The plasma frequency is Drude's, unscreened. All electrons are taken to have one mean free path λ, which isn't calculated. Correlations that make electrons heavier are left out.", "The remaining notes are on the crystal's structure and ground state.", "r²SCAN puts grey tin, the reference for Sn, about 0.1 eV per atom too far below white tin, the metal (against the real difference in Mehl et al., arXiv:2010.07168). So a metal's formation energy can be about 0.1 eV too high for each Sn atom, as our fit to measured intermetallics also finds, with a wide scatter. That changes its energy above the hull only where elemental Sn is a competing phase."], "values": {"plasma_frequency_eV": 8.24, "rms_fermi_velocity_1e5_m_per_s": 12.1, "resistivity_times_mean_free_path_1e-16_ohm_m2": 9.14, "lowest_plasma_frequency_eV": 8.15, "highest_plasma_frequency_eV": 8.41, "resistivity_times_mean_free_path_along_best_axis_1e-16_ohm_m2": 8.7, "resistivity_times_mean_free_path_along_worst_axis_1e-16_ohm_m2": 9.39}, "structure": {"cell": {"a": 4.411, "c": 5.171}, "sites": [["Zn", "2a", 0, 0, 0], ["Sn", "2c", "1/3", "2/3", 0.25]], "relaxed_in": "r²SCAN", "starting_structure": "a calculated one from the Alexandria database"}, "ground_state": {"method": "r²SCAN", "program": "dft", "energy_above_hull_meV_per_atom": 110, "magnetic_order": "none"}, "notes_on_the_results": {"notes": ["The plasma frequency is 8.15 eV in the ab plane and 8.41 along c, with a root mean square of 8.24. On their own k-mesh, these sums have 0.38 states per eV and atom at the Fermi level.", "The resistivity times λ is 9.39 × 10⁻¹⁶ Ω m² in the ab plane and 8.70 along c, with a harmonic mean of 9.14."]}, "run_times": {"this_property": ["r²SCAN single point with band energies, 7 runs (4 atoms, 648 k-points): from 8 s (bands at 189 k-points) to 12 s (bands at 320 k-points) on 4 vCPUs (AMD EPYC), summing to 72 s.", "r²SCAN single point with band energies, 3 runs (4 atoms, 648 k-points): from 10 s (bands at 1,183 k-points) to 12 s (bands at 1,449 k-points) on 16 vCPUs (AMD EPYC), summing to 32 s.", "BoltzTraP2, band interpolation and Boltzmann transport, 5 runs (4 atoms, 7 bands): from 10 s (80 irreducible k-points) to 88 s (2,898 irreducible k-points) on 4 vCPUs (AMD EPYC), summing to 2.4 min.", "Together these used 23 vCPU-minutes."]}}